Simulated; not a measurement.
{"formula": "Mg2P2Se6", "space_group": "R-3", "property": "point defect", "of": {"defect": "I on Se's site"}, "method": {"name": "r²SCAN+rVV10 supercell at one k-point, searched from several starting structures in PBEsol, corrected for its size, and set against HSE06's band edges", "program": "VASP 6.6.1, with our DFT code for the band edges and the permittivity, and pydefect 0.10.1 for the correction", "known_error": "Twenty donors' levels were 0.15 eV from measured ones on average, but the seven deeper than 0.1 eV were 0.4 off and the worst 1.4; formation energies were 0.5 eV off for Schottky and Frenkel pairs, nearly all in halides, and a like calculation of neutral oxygen vacancies was 0.8 eV off."}, "notes": ["Charges from +1 to −1 were calculated, in a supercell of 50 atoms whose images lie 10.0 Å apart. There, at one mean-value k-point, away from Γ, VASP relaxed eight defect structures with PBEsol, and then, with r²SCAN+rVV10, the best at each charge that the defect held. A relaxation stops, often at its first step in the second functional, once it is predicted to gain under 4 meV more in the first or 8 meV in the second, and that gain is counted. One that runs out of steps may have up to 50 meV left. The size correction (after Kumagai and Oba) uses a static permittivity of 5.0 to 10.5 by axis.", "I₂ is taken as no richer than at 1000 K and 1 bar, and all else is at 0 K.", "The remaining notes are on the crystal's structure and ground state.", "The gap in r²SCAN+rVV10 is typically 20 to 30% too narrow, by our tests."], "caution": "Some of these results are doubtful; see the notes after them.", "values": {"host_band_gap_eV": 3.01, "stable_charges": [1, 0, -1], "transition_levels": [{"charges": "+1/0", "above_valence_band_eV": 1.55, "below_conduction_band_eV": 1.45}, {"charges": "0/-1", "above_valence_band_eV": 1.98, "below_conduction_band_eV": 1.02}], "formation_energy_with_fermi_level_at_valence_band_top_eV": {"+1": 0.45, "0": 2.0, "-1": 3.98}, "formation_energy_with_fermi_level_in_mid_gap_eV": 1.95, "growth_for_these_energies": {"favours_the_defect": "most", "chemical_potentials_from_elements_at_0_K_eV": {"I": -1.06, "Se": -0.35}, "in_equilibrium_with": ["I₂ gas at 1000 K and 1 bar", "elemental P", "solid MgSe from the Materials Project"]}, "unpaired_electrons": {"+1": 0, "0": 1, "-1": 0}, "capture_of_a_carrier": {"charge_before": 0, "captures": "hole", "zero_phonon_line_eV": 1.55, "relaxation_energy_eV": 0.58, "mean_phonon_energy_meV": 18, "huang_rhys_factor": 32.2, "classical_barrier_to_nonradiative_capture_eV": 0.41, "emission_peak_if_radiative_eV": 0.98, "emission_width_at_300_K_eV": 0.41}}, "structure": {"cell": {"a": 6.394, "c": 20.234}, "sites": [["Mg", "6c", 0, 0, 0.1678], ["P", "6c", 0, 0, 0.4451], ["Se", "18f", 0.0016, 0.3384, 0.2514]], "relaxed_in": "r²SCAN+rVV10", "starting_structure": "a measured one from the Crystallography Open Database"}, "ground_state": {"method": "r²SCAN+rVV10", "program": "our DFT code", "energy_above_hull_meV_per_atom": 0, "magnetic_order": "none"}, "notes_on_the_results": {"notes": ["Aligned by the mean electrostatic potential, HSE06's valence-band top lies 0.33 eV below r²SCAN+rVV10's, and its conduction-band bottom 0.24 eV above r²SCAN+rVV10's, whose gap is 2.44 eV with the supercell's settings. Unless it is said below, a deep level stays put while those edges move, so its depth changes by that edge's shift.", "At a charge of +1, it has 1 P at 2.52 Å and 2 Mg at 3.02 Å, where Se had 1 P at 2.19 Å and 2 Mg at 2.74 Å. At a charge of 0, with one unpaired electron and 67% of the atoms' spin on one P and one I, it has 1 P at 2.83 Å and 2 Mg at 2.86 Å, where Se had 1 P at 2.19 Å and 2 Mg at 2.74 Å, and lies 0.4 Å off the site. At a charge of −1, it has 2 Mg at 2.76 Å and 1 P at 3.04 Å, where Se had 1 P at 2.19 Å and 2 Mg at 2.74 Å, and lies 0.7 Å off the site.", "At a charge of 0 the defect can capture a hole from the valence-band top, which frees 1.55 eV. The atoms then move, by 5.6 amu^½ Å in mass-weighted distance, and give 0.58 eV to phonons, so the emission peaks at 0.98 eV. Of that relaxation, 0.06 eV is the correction for the cell's size, mostly for the ions' polarisation beyond it. The motion and its forces are only those within the cell. By the forces that set off that motion, the phonons' mean energy is 18 meV, and so the Huang–Rhys factor is 32. That makes the band 0.24 eV wide at half its height in the cold, and 0.41 eV at 300 K. The two states' parabolas cross 0.41 eV up, which is the classical barrier to capture without light. Any error in HSE06's gap passes into these energies. Stiff modes rule the phonons' mean energy, so the Huang–Rhys factor is a lower bound. In our tests in GaN, this method's emission peaks were 0.15 to 0.9 eV too low.", "Only the nearest neighbours are listed, so longer bonds may be left out. HSE06 often makes so wide a gap too narrow, by a few tenths of an eV or, in the widest, by over 2 eV, so levels may lie further from one edge or both than is given, and one just inside the true gap may be missed. The edges' error also passes into the formation energies of charged states, and of those with a shallow or localised carrier."]}, "run_times": {"this_property": ["Our DFT code, r²SCAN single point, 2 runs (10 atoms): 6 s (50 k-points) and 24 s (196 k-points) on 4 vCPUs (Intel Xeon).", "Our DFT code, r²SCAN single point with band energies, 4 runs (10 atoms): from 7 s (50 k-points, bands at 45 k-points) to 22 s (50 k-points, bands at 65 k-points) on 4 vCPUs, summing to 48 s.", "Our DFT code, HSE06 single point with band energies (10 atoms, 50 k-points, bands at 4 k-points): 74 s on 16 vCPUs (AMD EPYC).", "Our DFT code, r²SCAN DFPT Γ-point phonons, permittivity and Born charges with their ground state (10 atoms, 81 k-points, further k-points of its own for the field's response): 52 s on 16 vCPUs (AMD EPYC).", "pydefect, finite-size charge corrections, 9 runs: 2 s each on 4 vCPUs, summing to 18 s.", "Its runs, timed or not, include those on the perfect crystal, and any on an element, but not those behind its hull of competing phases."]}}